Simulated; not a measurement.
{"formula": "Ca2MnO4", "space_group": "Pbam", "property": "effective masses", "method": {"name": "r²SCAN+U without spin–orbit coupling or phonons, as the bare bands' conductivity masses, averaged over each edge's carriers at 300 K", "program": "The DFT code and BoltzTraP2 26.3.1", "known_error": "We have no test on magnets, whose masses depend strongly on the functional and the U."}, "notes": ["A carrier's mass is the harmonic mean over directions.", "The distance to the next band is the least at one k-point, among the states within 0.1 eV of the edge.", "The moments are held in their order, which a real crystal may have lost at 300 K. Another order, even of nearly the same energy, can halve or double a heavy mass.", "These masses can depend strongly on the U, and with the same U two codes differed by a quarter in one of our tests. Real carriers in such a crystal may hop as small polarons, which are left out.", "Coordinates of k are in the reciprocal axes of the conventional cell.", "The remaining notes are on the crystal's structure and ground state.", "In our tests on oxides, the gap in r²SCAN with a U missed measured ones by 0.5 eV on average, and was about as often too wide as too narrow.", "r²SCAN+U can choose the wrong magnetic order, or give one to a crystal that really has none."], "caution": "The crystal's structure or ground state is in some doubt; see the notes after the results.", "structure": {"cell": {"a": 5.672, "b": 9.327, "c": 3.109}, "sites": [["Ca", "4g", 0.0799, 0.3177, 0], ["Mn", "2b", 0, 0, 0.5], ["O", "4g", 0.2098, 0.0489, 0], ["O", "4h", 0.1254, 0.8141, 0.5]], "relaxed_in": "r²SCAN+U (U = 1.7 eV on Mn)", "starting_structure": "a calculated one from the Open Quantum Materials Database"}, "values": {"electron_mass_mₑ": 1.8, "electron_masses_by_direction_mₑ": {"along c": 0.94, "along a": 1.7, "along b": 22}, "electron_density_of_states_mass_mₑ": 3.6, "effective_density_of_conduction_states_at_300_K_per_cm3": 1.7e+20, "conduction_bottom_at": "near k = (0.5, 0, 0.31)", "distance_to_the_next_conduction_band_of_its_spin_eV": 1.28, "hole_mass_mₑ": 2.8, "hole_masses_by_direction_mₑ": {"along b": 1.6, "along c": 4.1, "along a": 5.1}, "hole_density_of_states_mass_mₑ": 3.6, "effective_density_of_valence_states_at_300_K_per_cm3": 1.7e+20, "valence_top_at": "Γ", "distance_to_the_next_valence_band_of_its_spin_eV": 0.02}, "ground_state": {"method": "r²SCAN+U", "program": "dft", "energy_above_hull_meV_per_atom": 46, "magnetic_order": "antiferromagnetic"}, "notes_on_the_results": {"notes": ["The remaining notes are on the crystal's structure and ground state.", "The crystal lies 46 meV per atom above another structure of this formula, one from the Materials Project in space group I4_1/acd."]}, "run_times": {"this_property": ["r²SCAN+U single point with band energies, 6 runs (14 atoms, 216 k-points, spin-polarised): from 13 s (bands at 1 k-point) to 30 s (bands at 320 k-points) on 16 vCPUs (AMD EPYC), summing to 2.1 min.", "BoltzTraP2, band interpolation and Boltzmann transport (14 atoms, 14 bands, 601 irreducible k-points): 12 s on 4 vCPUs (Intel Xeon).", "Together these used 34 vCPU-minutes."]}}